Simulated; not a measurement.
{"formula": "NbN", "space_group": "P6_3/mmc", "property": "phonon-limited electrical resistivity", "method": {"name": "Harmonic phonons and their coupling to the electrons by linear response in r²SCAN, without spin–orbit coupling, and then the Boltzmann equation, whose result our own script scales to the converged plasma energy", "program": "dft", "known_error": "In our tests it gave 0.35 to 1.6 times the measured resistivities of 37 compounds, and typically 0.85 times."}, "notes": ["The mesh of phonons stands for a supercell 12 Å wide. The electrons' smearing of 0.4 eV, with which the phonons were calculated, can hide a weak charge-density wave. For the sums over the Fermi surface, the phonons and their coupling were interpolated onto a much denser mesh.", "The resistivity that is given without an axis is the inverse of the conductivity's mean over directions, the mean free path is a mean too, and the plasma energy a root mean square.", "In our tests on 20 superconductors, λ in r²SCAN was typically 1.5 times the value inferred from experiment.", "The remaining notes are on the crystal's structure and ground state.", "A real form can lie above another if it is made at high pressure or temperature. DFT can also misrank two forms, as r²SCAN puts rutile above anatase, and hcp Co above bcc."], "caution": "Some of these results are doubtful; see the notes after them.", "values": {"resistivity_300K_microohm_cm": 18, "resistivity_by_axis_300K_microohm_cm": {"a": 20, "c": 15}, "resistivity_rise_300K_percent_per_K": 0.46, "resistivity_77K_microohm_cm": 1.2, "resistivity_of_8nm_wire_along_best_of_three_axes_300K_microohm_cm": 31, "current_weighted_mean_free_path_300K_nm": 16, "drude_lifetime_300K_fs": 29, "electronic_thermal_conductivity_by_wiedemann_franz_300K_W_per_m_K": 41, "plasma_energy_eV": 3.1, "plasma_energy_by_axis_eV": {"a": 2.9, "c": 3.5}, "root_mean_square_fermi_speed_1e6_m_per_s": 0.48, "states_of_both_spins_at_fermi_level_per_eV_per_atom": 0.17, "electron_phonon_coupling_lambda": 0.18, "transport_electron_phonon_coupling": 0.18, "phonon_energy_below_which_half_of_the_transport_coupling_lies_meV": 32, "phonon_energy_below_which_half_of_the_resistivity_at_77K_lies_meV": 23}, "measured": ["Measured on NbN (phase not stated): electron–phonon coupling constant 0.95 (femtosecond pump-probe reflectivity).", "Measured on NbN (Fm-3m): plasma energy 10.6 eV (film, ellipsometry).", "Measured on NbN (Fm-3m): plasma energy 9.15 eV (film, Drude-Lorentz fit to a published dielectric function).", "Measured on NbN (Fm-3m): plasma energy 8.89 eV (film, Drude-Lorentz fit to a published dielectric function).", "Measured on NbN (cubic, Fm-3m): resistivity 58 μΩ cm.", "Measured on NbN (fcc, Fm-3m): resistivity 78 μΩ cm.", "Measured on NbN (phase not stated): resistivity 60 μΩ cm (293 K).", "Measured on NbN (phase not stated): resistivity 78 μΩ cm.", "Measured on NbN (phase not stated): resistivity 60 μΩ cm (300 K, prepared by powder nitridation)."], "structure": {"cell": {"a": 2.97, "c": 5.58}, "sites": [["Nb", "2c", "1/3", "2/3", 0.25], ["N", "2a", 0, 0, 0]], "relaxed_in": "r²SCAN", "starting_structure": "a measured one from the Crystallography Open Database"}, "ground_state": {"method": "r²SCAN", "program": "dft", "energy_above_hull_meV_per_atom": 27, "magnetic_order": "none"}, "notes_on_the_results": {"notes": ["In μΩ cm, the resistivity is 1207 times the transport coupling, λ_tr, over the square of the plasma energy in eV, times 0.81 for how fully 300 K excites the phonons, and times 0.97 for the rest: the current favours the states that scatter least, and the bands change within kT of the Fermi level. The rise with temperature and the value at 77 K are by Ziman's formula, which at 77 K lay 10 to 80% above the full Boltzmann equation in our tests.", "The wire is a square one along c, the best of three directions at right angles, whose walls scatter every electron diffusely. Wires in other directions may differ: in our two tests on cubic metals, they gave up to 7% more in NiAl, and about twice as much in ReO₃.", "The mean free path isn't scaled to the converged plasma energy, and its convergence with the mesh for the Fermi surface wasn't checked. With an eighth of the points on the mesh for the Fermi surface, the resistivity comes out within 1%, and the wire's differs by 2%. The full mesh's density of states is within 3% of the converged one. The phonons' own mesh wasn't refined. At q = (0, 0, 0.5) and q = (0.5, 0, 0.5) in the reciprocal axes of the cell that is given, where a distortion would double the primitive cell, the phonons are merely interpolated, so an instability there could be missed.", "The remaining notes are on the crystal's structure and ground state.", "The crystal lies 27 meV per atom above another structure of this formula, one built by analogy with a form of TaN, in space group P-62m."]}, "run_times": {"this_property": ["r²SCAN single point (4 atoms, 256 k-points): 4 s on 4 vCPUs (AMD EPYC).", "r²SCAN relaxation (4 atoms, 1,029 k-points, 4 steps): 7 s on 4 vCPUs (AMD EPYC).", "r²SCAN relaxation (4 atoms, 5,808 k-points, 4 steps): 7 s on 16 vCPUs (AMD EPYC).", "r²SCAN DFPT electron–phonon coupling with its ground state, Boltzmann resistivity and Eliashberg equations (4 atoms, 1,296 k-points, 48-point q-mesh, 24,576-point fine k- and q-mesh): 20 min on 16 vCPUs (AMD EPYC).", "Together these used 5.4 vCPU-hours."]}}